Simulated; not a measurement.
{"what": "The least recoil energy that knocks Zn off a surface, as in sputtering and in the ion step of plasma atomic layer etching", "surface": "bare wurtzite ZnO(10-10), then modified (O replaced by 2 Cl: 2 in the cell, or 1.5 per nm²)", "kick": "It's given to the Zn atom, along the outward normal.", "series": "Other records change the material, its ending, the modifier, its coverage, the kicked atoms or the angle.", "method": "Born–Oppenheimer molecular dynamics in plane-wave PAW DFT, with r²SCAN in VASP, a cutoff of 400 eV and no dipole correction. It has Γ alone, Gaussian smearing of 0.08 eV, whose free energy it follows, and the PAW files Cl, O and Zn.", "search": "The kicked atoms are given one common velocity, and the rest start still, at 0 K. Velocity Verlet moves them on VASP's forces, with no thermostat and a time step that keeps each move under about 0.1 Å. As bonds stretch, the electrons are solved again from spin-polarised starts, and a lower state is taken. A trial near the threshold then goes back to about where that state became the lower. The energy that it still gains is added to the outward motion of the kicked atoms and their ligands. A trial ends once the leading atom has turned back, or has come clear, with whatever it carries, by 2.5 Å more than the covalent radii's sum and at least 4 Å, or by 0.8 Å less once it's over the whole slab and pulled by under 0.2 eV/Å. One that does neither in 1.6 ps or 700 steps, or that nears the slab's next image, counts as not leaving. One that is clear counts as leaving if it has energy to spare. That is its kinetic energy along the normal, less the binding that remains and the numerical drift of the total energy, of which a hot molecule, or one with atoms that weren't kicked, is charged only its rise's share. The binding comes from the slab and the fragment calculated apart, each neutral and as it stands. Kicks are tried until one that takes it off and one that doesn't lie within 6%. That assumes that a stronger kick never does less, which can fail where the atom runs into others or can take them with it. Where that seemed likely, a weaker kick was tried too.", "limits": "This is one site and one direction, and counts only the first flight. What leaves is taken to be neutral, and the electrons stay in their lowest state that was found. Their total spin is free to change, which a real flight may be too quick for, and would then cost more. There are no vibrations, which would spread the threshold, and no spin–orbit coupling, which would lower it for a heavy open-shell atom. It isn't the ion energy at which sputtering begins, since an ion passes on only part of its energy, and that has to be turned outwards.", "check_against_measurements": "Three thresholds in r²SCAN were checked against electron-beam damage. A threshold's largest part is the energy to free an atom, which was checked by 24 elements' cohesive energies, without zero-point or spin–orbit terms. In r²SCAN those are a mean of 0.36 eV (6%) off, and the differences between elements 0.51 eV (25%), of which 94% have the right sign. The three thresholds meet the marks that were set beforehand, and those differences miss theirs, of 20%. Neither check has a surface of this sort, so it's unchecked.", "slab": "Zn₆₄Cl₄O₆₂, over 134 Å². The slab was cut from the bulk crystal, with 4 bilayers, of which the lowest 2 are held. Its back is bare and relaxed. The modified layer is the lowest, in r²SCAN+rVV10 in our DFT code, of those that learned potentials proposed after 7,985 trial structures. A plasma leaves a layer that is less ordered, and often thicker. Its lattice is r²SCAN+rVV10's, from our DFT code. Its free atoms were relaxed in r²SCAN in VASP, to a largest force of 0.03 eV/Å.", "threshold_in_r²SCAN": {"eV": 13.5, "between_eV": [13.13, 13.85], "found": "as the middle of those two kicks, to within 2.7%", "the_Zn_leaves_just_above_it_as": "ZnCl"}, "doubts": ["Some of these results are doubtful; see the notes after them."], "the_kicked_atoms": {"about": "In r²SCAN, before the kick. Bonds are judged by distance, up to 1.25 times the covalent radii's sum, but none is counted between a compound's cations, and only one for an H on a non-metal. Bader's charges scatter by about 0.1 e between like atoms.", "kicked_mass_Da": 65.4, "depth_of_the_Zn_under_the_highest_atom_Å": 2.85, "bonds_to_the_rest_Å": {"Zn–O": [1.93, 1.95], "Zn–Cl": [2.31, 2.32]}, "in_the_way": "Going straight, a kicked Zn would pass 1.85 Å from Cl 127. They're 2.32 Å apart at rest, and their covalent radii sum to 2.24. So it probably has to squeeze past, and the threshold may not be a measure of its bonds alone.", "Bader_charges_e": {"the_kicked_Zn": 1.21, "mean_of_the_atoms_that_hold_it": {"Cl": -0.61, "O": -1.27}}, "the_slab's_gap_on_these_k_points_eV": 1.31}, "frozen_removal_energy": {"about": "The energy to take the kicked atoms far away with every atom frozen, theirs and the slab's, as single points on the r²SCAN structure. The slab and the free atoms are each neutral, and each the lowest that a few starting spins led to. The other methods start from r²SCAN's electronic states, and only rVV10 has long-range dispersion. Nothing relaxes, so it's more than a desorption energy.", "eV": {"r²SCAN": 7.13, "r²SCAN+rVV10": 7.38, "PBEsol": 6.76, "RPBE": 5.22, "HSE06": 7.69}, "the_methods": "agree that it costs energy", "spread_eV": 2.47, "spread_%_of_r²SCAN's": 34.7, "moments_in_r²SCAN_μB": {"free Zn": 0, "the slab that is left": 1.79}}, "trials_in_r²SCAN": [{"kick_eV": 7.7, "outcome": "the Zn turned back", "after_fs": 314, "steps_calculated": 111, "highest_rise_Å": 4.3, "drift_of_the_total_energy_%_of_the_kick": 1.9}, {"kick_eV": 10.29, "outcome": "ZnCl₃ comes clear, but would fall back", "after_fs": 410, "steps_calculated": 150, "highest_rise_Å": 6.64, "kinetic_energy_along_the_normal_eV": 0.27, "binding_that_remains_eV": 1.14, "spare_eV": -0.92, "gained_by_changes_of_spin_state_eV": 0.01, "drift_of_the_total_energy_%_of_the_kick": 0.9}, {"kick_eV": 11.19, "outcome": "ZnCl₃ comes clear, but would fall back", "after_fs": 350, "steps_calculated": 133, "highest_rise_Å": 6.88, "kinetic_energy_along_the_normal_eV": 0.65, "binding_that_remains_eV": 1.78, "spare_eV": -1.22, "drift_of_the_total_energy_%_of_the_kick": 1.3}, {"kick_eV": 13.13, "outcome": "ZnCl₃ comes clear, but would fall back", "after_fs": 335, "steps_calculated": 132, "highest_rise_Å": 6.03, "kinetic_energy_along_the_normal_eV": 0.33, "binding_that_remains_eV": 1.26, "spare_eV": -0.97, "gained_by_changes_of_spin_state_eV": 0.02, "drift_of_the_total_energy_%_of_the_kick": 0.7}, {"kick_eV": 13.85, "outcome": "ZnCl leaves", "after_fs": 165, "steps_calculated": 76, "highest_rise_Å": 6.43, "kinetic_energy_along_the_normal_eV": 3.1, "binding_that_remains_eV": 0.27, "spare_eV": 2.73, "gained_by_changes_of_spin_state_eV": 0.03, "drift_of_the_total_energy_%_of_the_kick": 0.7}], "the_slowest_flight_that_left": {"about": "In r²SCAN, after the kick of 13.85 eV. The rise, the kinetic energy and the pull are along the normal, for the centre of mass of the kicked atoms with any ligands that hung on them, less any that have broken away. Their moment is that within the PAW spheres, which hold only part of it.", "columns": ["fs", "rise_Å", "kinetic_energy_eV", "the_cell's_potential_energy_eV", "pull_back_eV_per_Å", "moment_μB"], "rows": [[8.43, 0.53, 12.76, 1.06, 3.66, 0.0], [17.53, 1.07, 10.78, 2.31, 2.95, 0.0], [25.57, 1.51, 9.9, 2.04, 1.25, 0.0], [35.45, 2.03, 9.18, 2.45, 1.85, 0.0], [45.85, 2.56, 7.94, 4.09, 2.82, 0.0], [55.38, 3.0, 6.82, 4.99, 2.12, 0.0], [67.82, 3.54, 5.75, 5.41, 2.03, 0.0], [81.35, 4.07, 4.78, 6.44, 1.79, 0.17], [93.7, 4.51, 4.01, 7.59, 1.67, 0.22], [110.21, 5.05, 3.1, 8.48, 1.7, 0.24], [128.18, 5.55, 2.32, 8.87, 1.45, 0.27], [147.98, 6.03, 1.73, 8.44, 0.55, 0.27]], "hardest_pull_eV_per_Å": 4.0, "at_a_rise_of_Å": 0.71, "as_ZnCl_comes_clear": {"angle_from_the_normal_deg": 4, "kinetic_energy_of_its_sideways_motion_eV": 0.01, "kinetic_energy_of_its_rotation_and_vibration_eV": 0.07, "kinetic_energy_of_the_slab_eV": 1.49, "largest_move_of_an_atom_of_the_slab_Å": 1.45}}, "least_energy_of_a_particle_that_could_give_the_kick": {"about": "By the kinematics of one elastic head-on collision, from the r²SCAN threshold. They hold only for one direct hit from behind the atom, as by an electron that has crossed a thin foil, and aren't thresholds for a plasma's ions.", "an_ion_eV": {"He": 62.0, "Ne": 18.7, "Ar": 14.3, "Kr": 13.7, "Xe": 15.2}, "an_electron_keV": 309.0}, "tests_of_the_method": {"The frozen removal energy in r²SCAN on a shifted 2×2 mesh": {"eV": 7.26, "difference_eV": 0.12, "difference_%": 1.7}}, "structure": {"about": "In Å, with atoms counted from 0.", "cell": [[12.903, 0.0, 0.0], [0.0, 10.392, 0.0], [0.0, 0.0, 25.3]], "symbols": ["Zn", "Zn", "Zn", "Zn", "Zn", "Zn", "Zn", "Zn", "O", "O", "O", "O", "O", "O", "O", "O", "Zn", "Zn", "Zn", "Zn", "Zn", "Zn", "Zn", "Zn", "O", "O", "O", "O", "O", "O", "O", "O", "Zn", "Zn", "Zn", "Zn", "Zn", "Zn", "Zn", "Zn", "O", "O", "O", "O", "O", "O", "O", "O", "Zn", "Zn", "Zn", "Zn", "Zn", "Zn", "Zn", "Zn", "O", "O", "O", "O", "O", "O", "O", "O", "Zn", "Zn", "Zn", "Zn", "Zn", "Zn", "Zn", "Zn", "O", "O", "O", "O", "O", "O", "O", "O", "Zn", "Zn", "Zn", "Zn", "Zn", "Zn", "Zn", "Zn", "O", "O", "O", "O", "O", "O", "O", "O", "Zn", "Zn", "Zn", "Zn", "Zn", "Zn", "Zn", "Zn", "O", "O", "O", "O", "O", "O", "O", "Zn", "Zn", "Zn", "Zn", "Zn", "Zn", "Zn", "Zn", "O", "O", "O", "O", "O", "O", "Cl", "O", "Cl", "Cl", "Cl"], "positions": [[1.607, 5.359, 2.344], [1.607, 0.163, 2.344], [4.833, 5.359, 2.344], [4.833, 0.163, 2.344], [8.059, 5.359, 2.344], [8.059, 0.163, 2.344], [11.284, 5.359, 2.344], [11.284, 0.163, 2.344], [1.611, 1.972, 2.0], [1.611, 7.168, 2.0], [4.837, 1.972, 2.0], [4.837, 7.168, 2.0], [8.062, 1.972, 2.0], [8.062, 7.168, 2.0], [11.288, 1.972, 2.0], [11.288, 7.168, 2.0], [12.901, 2.578, 2.815], [12.901, 7.774, 2.815], [3.224, 2.578, 2.815], [3.224, 7.774, 2.815], [6.45, 2.578, 2.815], [6.45, 7.774, 2.815], [9.676, 2.578, 2.815], [9.676, 7.774, 2.815], [12.897, 4.541, 2.964], [12.897, 9.737, 2.964], [3.22, 4.541, 2.964], [3.22, 9.737, 2.964], [6.446, 4.541, 2.964], [6.446, 9.737, 2.964], [9.672, 4.541, 2.964], [9.672, 9.737, 2.964], [-0.001, 5.179, 4.878], [-0.001, 10.376, 4.878], [3.225, 5.179, 4.878], [3.225, 10.376, 4.878], [6.45, 5.179, 4.878], [6.45, 10.376, 4.878], [9.676, 5.179, 4.878], [9.676, 10.376, 4.878], [0.003, 1.941, 4.765], [0.003, 7.137, 4.765], [3.228, 1.941, 4.765], [3.228, 7.137, 4.765], [6.454, 1.941, 4.765], [6.454, 7.137, 4.765], [9.68, 1.941, 4.765], [9.68, 7.137, 4.765], [1.616, 2.556, 5.675], [1.616, 7.752, 5.675], [4.841, 2.556, 5.675], [4.841, 7.752, 5.675], [8.067, 2.556, 5.675], [8.067, 7.752, 5.675], [11.293, 2.556, 5.675], [11.293, 7.752, 5.675], [1.612, 4.53, 5.758], [1.612, 9.726, 5.758], [4.838, 4.53, 5.758], [4.838, 9.726, 5.758], [8.064, 4.53, 5.758], [8.064, 9.726, 5.758], [11.289, 4.53, 5.758], [11.289, 9.726, 5.758], [1.605, 5.184, 7.619], [1.615, 10.373, 7.622], [4.827, 5.193, 7.609], [4.832, 10.312, 7.626], [8.075, 5.194, 7.609], [8.071, 10.313, 7.626], [11.298, 5.184, 7.619], [11.288, 10.374, 7.621], [1.639, 1.955, 7.598], [1.64, 7.163, 7.594], [4.799, 1.884, 7.535], [4.819, 7.164, 7.56], [8.104, 1.884, 7.536], [8.084, 7.165, 7.561], [11.264, 1.955, 7.597], [11.264, 7.162, 7.592], [0.0, 2.595, 8.457], [0.0, 7.786, 8.461], [3.276, 2.577, 8.533], [3.255, 7.754, 8.578], [6.451, 2.494, 8.374], [6.451, 7.779, 8.475], [9.627, 2.577, 8.533], [9.65, 7.757, 8.575], [0.0, 4.563, 8.564], [0.0, 9.752, 8.541], [3.219, 4.537, 8.51], [3.226, 9.741, 8.595], [6.451, 4.453, 8.36], [6.452, 9.754, 8.603], [9.684, 4.537, 8.51], [9.678, 9.742, 8.595], [12.903, 5.184, 10.525], [0.0, 10.339, 10.504], [3.123, 5.087, 10.42], [3.122, 10.444, 10.44], [6.451, 4.995, 10.219], [6.451, 10.459, 10.423], [9.779, 5.087, 10.42], [9.781, 10.445, 10.439], [0.0, 1.921, 10.378], [12.902, 7.157, 10.397], [3.331, 2.005, 10.491], [3.258, 7.09, 10.479], [6.451, 1.987, 10.258], [6.45, 7.014, 10.223], [9.571, 2.006, 10.491], [1.617, 2.706, 11.05], [1.643, 7.924, 11.054], [4.959, 2.777, 11.397], [4.951, 6.956, 11.484], [7.943, 2.778, 11.397], [7.952, 6.955, 11.481], [11.285, 2.706, 11.05], [11.258, 7.925, 11.054], [1.584, 4.529, 11.377], [1.602, 9.758, 11.345], [4.827, 4.71, 11.22], [8.075, 4.711, 11.22], [11.319, 4.529, 11.377], [11.301, 9.759, 11.346], [6.453, 6.905, 13.272], [9.645, 7.09, 10.476], [4.793, 9.644, 11.819], [8.11, 9.644, 11.818], [6.451, 2.407, 13.183]], "held_atoms": [0, 1, 2, 3, 4, 5, 6, 7, 8, 9, 10, 11, 12, 13, 14, 15, 16, 17, 18, 19, 20, 21, 22, 23, 24, 25, 26, 27, 28, 29, 30, 31, 32, 33, 34, 35, 36, 37, 38, 39, 40, 41, 42, 43, 44, 45, 46, 47, 48, 49, 50, 51, 52, 53, 54, 55, 56, 57, 58, 59, 60, 61, 62, 63], "kicked_atoms": [101], "direction_of_the_kick": [0, 0, 1], "moves_of_over_0.2_Å_by_the_end_of_the_trial_at_13.85_eV": {"Zn 84": [0.0, -0.3, 0.23], "O 92": [0.0, -0.17, 0.11], "O 93": [0.0, -0.12, -0.33], "Zn 99": [0.2, -0.17, 0.27], "Zn 101": [0.0, 0.51, 6.43], "Zn 103": [-0.2, -0.18, 0.27], "O 109": [0.0, 0.14, 0.18], "Zn 113": [-0.13, 0.05, -0.36], "Zn 114": [0.0, 0.32, 0.3], "Zn 115": [0.13, 0.05, -0.36], "Zn 116": [-0.01, 0.33, 0.3], "Cl 125": [-0.01, -0.46, 0.07], "Cl 127": [-0.34, -0.19, 1.39], "Cl 128": [0.34, -0.19, 1.39], "Cl 129": [0.0, -0.26, 2.74]}}, "notes_on_the_results": {"doubts": ["At 13.13 eV, ZnCl₃ came clear with no moment, though it has an odd number of electrons when neutral. So it's probably an ion there, and the binding that remains, 1.26 eV (10% of the kick), includes the cost of making it neutral. As an ion, it may leave after a weaker kick."]}, "run_times": ["r²SCAN relaxation in VASP (130 atoms): 1,172 s on 32 vCPUs (AMD EPYC).", "single point in VASP (r²SCAN), 8 runs (126 to 130 atoms): 182 to 1,918 s each on 32 vCPUs (AMD EPYC, Intel Xeon).", "single points of a free atom or molecule in VASP, in several spin states (r²SCAN), 5 runs (1 to 4 atoms): 25 to 317 s each on 16 vCPUs (AMD EPYC, Intel Xeon).", "a leg of a r²SCAN trajectory in VASP, 22 runs (130 atoms): 1,736 to 5,394 s each on 32 vCPUs (AMD EPYC, Intel Xeon).", "single points in VASP (r²SCAN, r²SCAN+rVV10, PBEsol, RPBE), 2 runs (129 to 130 atoms): 395 to 1,195 s each on 32 vCPUs (AMD EPYC).", "single points of a free atom or molecule in VASP, in several spin states (r²SCAN, r²SCAN+rVV10, PBEsol, RPBE) (1 atoms): 69 s on 16 vCPUs (AMD EPYC).", "r²SCAN single point in VASP, with Bader's charges by critic2 (130 atoms): 206 s on 32 vCPUs (AMD EPYC).", "single points in VASP (r²SCAN, HSE06), 2 runs (129 to 130 atoms): 1,522 to 6,086 s each on 32 vCPUs (AMD EPYC, Intel Xeon).", "single points of a free atom or molecule in VASP, in several spin states (r²SCAN, HSE06) (1 atoms): 53 s on 16 vCPUs (AMD EPYC)."]}